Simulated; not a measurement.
{"material": "amorphous TiO₂", "defect": "Fe in place of Ti", "method": "These results are calculated by density functional theory, in the hybrid HSE06 unless a key names another functional. The film is modelled by 6 periodic cells, with no surface, which were chosen from 8 for a low energy and a wide gap. First the learned potential PET-MAD-S 1.6 quenched them from the melt at about 50 K/ps, with springs to keep hot anions from pairing. r²SCAN then aged each by keeping whichever of over 100 local disturbances lowered it, and r²SCAN+rVV10 relaxed it to zero stress. Plain r²SCAN then relaxed its atoms once more. Each site is a random Ti atom of a cell. The film only relaxes about the defect, and isn't melted or annealed with it, so an impurity that was there during growth may be bonded otherwise. Our plane-wave PAW DFT code relaxed each charge at fixed volume and spin, first in r²SCAN (500 eV) from distorted starts and from the neighbouring charges' structures, and then in HSE06 (450 eV) from the best of those, at Γ. Spin–orbit coupling and zero-point motion are left out. Charged cells have Kumagai and Oba's correction, and vertical levels that of Gake et al., both in our own code, with the film's dielectric constants from perturbation theory in r²SCAN, at Γ in one to three of its cells.", "known_error": "In our tests, mostly on vacancies, H and main-group guests in oxides and nitrides, a site's thermodynamic level in HSE06 moved by 0.05 eV in VASP at the same structures (root mean square), by 0.2 in a cell four times as large, and by 0.2 with 60% more starts, which moved a mean of six sites by 0.1. Most hardly moved, and a few by 1 eV or more. Those starts moved HSE06's vertical levels by 0.4 eV, and formation energies in both HSE06 and r²SCAN by 0.2, apart from two sites in Si₃N₄. Where we compared them, HSE06's gaps of such cells lay from about 1.5 eV under measured ones (SiO₂ and AlN) to about 1 over (Nb₂O₅), so whether a level near an edge is in a real film's gap isn't settled.", "check_against_measurements": "In HSE06, eleven vertical levels in amorphous oxides were 0.9 eV from measured absorption, photoemission and detrapping energies (root mean square), which misses our bar of 0.6, though an absorption also has the attraction that these leave out. The error in a change was 1.2 eV, against 2.1 for predicting none. HSE06's thermodynamic levels in two silicate glasses failed against redox potentials in melts: under 80% of pairs were in order, and changes were worse than predicting none. A melt compensates each charge and these cells don't, and the errors follow the defect's charge, by about 1 eV for each unit.", "definitions": "A level is the Fermi level at which two relaxed charges are equal in energy, whatever barrier lies between them. A vertical level keeps the atoms of its first charge, and has no attraction between electron and hole. Each method's edges are its own highest filled and lowest empty levels of the same cell with nothing added. They can be tail states, and they and the film's own traps can lie on the miscoordinated atoms that a fast quench leaves. U is the level at which a charge gains an electron less that at which it loses one. It is given only at sites where every carrier is on or beside the defect, and the spin on the Fe changes in both steps with no bond between anions made or broken, so its mean needn't be the difference of the mean levels. A carrier counts as spread if under about half of it lies in a sphere of 15 atoms' volume. So small a cell can't hold a shallow, hydrogen-like state. A state with no unpaired electron is spin-restricted. Each method has its own state of each charge, which is the lowest that it found, except that one with a spread carrier has to be 0.7 eV lower to count, and one with a carrier trapped elsewhere 0.5 eV. Charges that weren't tried can be lower, as the film itself can trap further carriers. A bond is any contact within 0.45 Å of the covalent radii's sum that no third atom bridges at over 80°. Formation energies have the Fermi level at the method's own valence edge, and exchange atoms with bcc Fe and ω-Ti. They leave out what the glass itself gained, where undoing the defect shows a gain. If the Fe held all the change, its formal valence would be the charge plus 4. An atom's spin or share is that in its Voronoi cell.", "charges_tried": ["+1", "0", "−1", "−2", "−3"], "site": "3 of 6", "place_angstrom": [9.79, -0.08, 1.13], "bonds_of_the_Ti_that_was_there_in_r2scan": "O at 1.75, O at 1.88, O at 1.93, O at 2.14, O at 2.20, O at 2.22 Å", "the_host_cells_atoms_by_number_of_bonds_in_r2scan": {"O": {"2": 15, "3": 51, "4": 6}, "Ti": {"5": 11, "6": 23, "7": 2}}, "structure_before_relaxing_made_from_the_r2scan_host": {"lattice_angstrom": [[10.487, 0.106, 0.014], [0.114, 10.981, 0.241], [0.017, 0.239, 10.713]], "positions_angstrom": {"O1": [6.76, 10.45, 10.22], "O2": [5.53, 4.83, 2.28], "O3": [4.77, 5.55, 10.15], "O4": [4.25, 8.07, 8.54], "O5": [6.57, 1.28, 1.33], "O6": [2.35, 3.66, 6.35], "O7": [2.44, 10.53, 4.53], "O8": [7.01, 5.62, 9.1], "O9": [0.89, 9.74, 0.11], "O10": [2.96, 9.18, 2.09], "O11": [5.14, 6.14, 7.32], "O12": [2.54, 11.28, 7.85], "O13": [1.26, 11.02, 2.43], "O14": [10.51, 5.24, 1.99], "O15": [5.25, 8.4, 5.93], "O16": [8.03, 5.24, 6.68], "O17": [10.33, 3.77, 10.89], "O18": [1.51, 1.32, -0.18], "O19": [10.34, 4.93, 7.31], "O20": [3.52, 6.74, 1.22], "O21": [10.3, 7.32, 6.8], "O22": [0.78, 2.41, 7.95], "O23": [7.03, 9.34, 4.1], "O24": [3.74, 6.77, 4.85], "O25": [6.07, 3.58, 7.82], "O26": [4.7, 3.18, 0.64], "O27": [0.74, 2.7, 3.22], "O28": [9.84, 6.08, 9.46], "O29": [2.83, 9.12, 6.83], "O30": [0.33, 7.08, 0.6], "O31": [8.21, 10.33, 1.95], "O32": [8.21, 3.77, 2.57], "O33": [4.35, 1.87, 6.59], "O34": [9.52, 1.55, 1.7], "O35": [2.28, 6.34, 6.64], "O36": [9.49, 0.78, 10.05], "O37": [1.32, 7.17, 3.48], "O38": [3.7, 0.89, 0.93], "O39": [1.83, 5.41, 9.43], "O40": [3.73, 10.24, 10.18], "O41": [3.15, 4.97, 3.31], "O42": [10.23, 10.97, 6.58], "O43": [1.46, 1.49, 5.5], "O44": [0.58, 9.13, 5.17], "O45": [6.75, 1.93, 5.93], "O46": [3.51, 2.12, 3.72], "O47": [2.32, 4.02, 0.86], "O48": [6.95, 8.31, 8.52], "O49": [8.75, 9.08, 10.48], "O50": [0.47, 4.95, 4.96], "O51": [6.54, 6.06, 4.81], "O52": [5.69, 9.83, 1.75], "O53": [7.14, 3.56, 0.11], "O54": [5.52, 7.39, 3.0], "O55": [8.14, 7.61, 2.1], "O56": [1.34, 7.93, 8.83], "O57": [5.59, 1.83, 9.49], "O58": [9.43, 2.62, 5.8], "O59": [5.1, 4.12, 5.14], "O60": [5.49, 11.17, 4.68], "O61": [5.88, 7.73, 0.26], "O62": [5.42, 10.62, 7.65], "O63": [3.34, 3.02, 9.01], "O64": [6.24, 2.22, 3.41], "O65": [7.73, 0.83, 7.91], "O66": [9.6, 9.26, 8.29], "O67": [8.37, 7.79, 5.57], "O68": [8.86, 3.25, 8.81], "O69": [8.22, 0.63, 4.18], "O70": [10.38, 9.05, 2.5], "O71": [9.11, 6.4, 3.88], "O72": [7.87, 10.01, 6.6], "Ti73": [10.1, 7.09, 2.41], "Ti74": [6.88, 0.27, 3.06], "Ti75": [0.61, 5.41, 10.81], "Ti76": [2.98, 2.71, 10.76], "Ti77": [8.49, 1.1, 5.98], "Ti78": [5.48, 0.38, 0.22], "Ti79": [4.95, 5.67, 3.89], "Ti80": [7.42, 7.51, 3.91], "Ti81": [9.43, 6.11, 5.74], "Ti82": [3.8, 7.49, 6.71], "Ti83": [4.58, 8.16, 1.65], "Ti84": [1.9, 1.37, 3.67], "Ti85": [1.07, 6.27, 8.04], "Ti86": [3.83, 9.94, 8.34], "Ti87": [7.85, 9.9, 8.75], "Ti88": [0.51, 3.39, 6.18], "Ti89": [2.47, 10.56, 0.81], "Ti90": [1.44, 9.22, 3.44], "Ti91": [6.04, 1.59, 7.64], "Ti92": [1.59, 10.61, 6.23], "Ti93": [5.01, 2.14, 4.78], "Ti94": [0.11, 8.61, 9.93], "Ti95": [6.15, 4.94, 6.49], "Ti96": [5.8, 7.1, 9.22], "Ti97": [2.7, 2.28, 7.46], "Ti98": [3.92, 4.97, 1.14], "Ti99": [6.17, 9.84, 5.77], "Ti100": [9.58, 9.05, 6.4], "Ti101": [9.91, 3.35, 2.09], "Ti102": [5.78, 3.96, 9.72], "Ti103": [6.61, 3.27, 1.87], "Ti104": [2.11, 5.84, 4.5], "Ti105": [8.69, 4.97, 8.52], "Ti106": [7.34, 8.94, 0.95], "Ti107": [10.29, 2.3, 9.58], "Fe108": [9.79, -0.08, 1.13]}}, "gap_in_hse06_ev": 4.27, "gap_in_r2scan_ev": 3.01, "levels": [{"charges": "+1/0", "above_valence_edge_in_hse06_ev": 2.26, "below_conduction_edge_in_hse06_ev": 2.01, "above_valence_edge_in_r2scan_ev": 0.81}, {"charges": "0/−1", "above_valence_edge_in_hse06_ev": 1.16, "below_conduction_edge_in_hse06_ev": 3.11, "above_valence_edge_in_r2scan_ev": 0.94}, {"charges": "−1/−2", "above_valence_edge_in_hse06_ev": 3.02, "below_conduction_edge_in_hse06_ev": 1.25, "above_valence_edge_in_r2scan_ev": 2.48}, {"charges": "−2/−3", "above_valence_edge_in_hse06_ev": 3.69, "below_conduction_edge_in_hse06_ev": 0.58, "above_valence_edge_in_r2scan_ev": 3.15, "notes_on_hse06": ["Here a carrier lies mainly on the film's atoms beyond the defect's first neighbours at charge −3, in a trap that the film has anyway or that the defect made."]}, {"charges": "+1/−1", "above_valence_edge_in_hse06_ev": 1.71, "below_conduction_edge_in_hse06_ev": 2.56, "above_valence_edge_in_r2scan_ev": 0.88}], "vertical_levels": [{"from_charge": "+1", "to_charge": "0", "above_valence_edge_in_hse06_ev": 3.82, "below_conduction_edge_in_hse06_ev": 0.45}, {"from_charge": "0", "to_charge": "−1", "above_valence_edge_in_hse06_ev": 2.75, "below_conduction_edge_in_hse06_ev": 1.52}, {"from_charge": "−1", "to_charge": "−2", "above_valence_edge_in_hse06_ev": 4.09, "below_conduction_edge_in_hse06_ev": 0.17}, {"from_charge": "−2", "to_charge": "−1", "above_valence_edge_in_hse06_ev": 1.98, "below_conduction_edge_in_hse06_ev": 2.29}], "u_by_charge_in_hse06_ev": {"−1": 1.86}, "states_in_hse06": [{"charge": "+1", "unpaired_electrons": 5, "carriers": "on or beside the defect", "lowest_of_the_charges_tried_at_fermi_levels": "below 1.71 eV", "formation_energy_in_r2scan_ev": 5.61, "correction_included_in_hse06_ev": 0.04, "bonds_of_the_added_Fe": "O at 1.91, O at 1.95, O at 1.99, O at 2.02, O at 2.03, O at 2.17 Å", "new_bonds_between_anions": ["O34–O36 at 1.44 Å"], "atoms_with_most_spin": [{"atom": "Fe108", "spin": 4.22}, {"atom": "O34", "spin": 0.14, "from_the_added_atom_angstrom": 1.9, "bonds": "O at 1.44, Fe at 1.95, Ti at 2.12 Å"}, {"atom": "O31", "spin": 0.13, "from_the_added_atom_angstrom": 1.9, "bonds": "Ti at 1.87, Fe at 1.91, Ti at 2.00 Å"}, {"atom": "O13", "spin": 0.11, "from_the_added_atom_angstrom": 2.0, "bonds": "Fe at 2.03, Ti at 2.04, Ti at 2.10, Ti at 2.14 Å"}], "other_minima": [{"uncorrected_energy_over_this_in_hse06_ev": 1.09, "unpaired_electrons": 3, "carriers": "some trapped elsewhere in the film"}, {"uncorrected_energy_over_this_in_hse06_ev": 1.31, "unpaired_electrons": 5}, {"uncorrected_energy_over_this_in_hse06_ev": 1.49, "unpaired_electrons": 5}, {"uncorrected_energy_over_this_in_hse06_ev": 1.5, "unpaired_electrons": 3}, {"uncorrected_energy_over_this_in_hse06_ev": 1.63, "unpaired_electrons": 3}], "unpaired_electrons_tried_in_either_method": [1, 3, 5], "starts": {"HSE06": 6, "r²SCAN": 19}, "largest_force_ev_per_angstrom": 0.042, "relaxed_positions_of_atoms_that_moved_over_0.15_angstrom": {"O9": [0.7, 9.83, 0.09], "O17": [10.43, 3.94, 10.77], "O27": [0.65, 2.53, 2.99], "O32": [8.28, 3.63, 2.5], "O34": [9.53, 1.54, 1.12], "O36": [9.2, 1.28, 10.53], "O39": [1.89, 5.57, 9.43], "O40": [3.5, 10.18, 10.1], "Ti75": [0.71, 5.58, 10.78], "Ti101": [9.96, 3.45, 1.94], "Ti107": [10.36, 2.48, 9.61], "Fe108": [9.86, -0.37, 1.33]}}, {"charge": "0", "unpaired_electrons": 4, "carriers": "on or beside the defect", "formation_energy_in_r2scan_ev": 6.42, "bonds_of_the_added_Fe": "O at 1.65, O at 1.86, O at 1.98, O at 2.02, O at 2.02 Å", "atoms_with_most_spin": [{"atom": "Fe108", "spin": 3.43}, {"atom": "O34", "spin": 0.23, "from_the_added_atom_angstrom": 1.6, "bonds": "Fe at 1.65, Ti at 1.98 Å"}, {"atom": "O31", "spin": 0.1, "from_the_added_atom_angstrom": 2.0, "bonds": "Ti at 1.82, Fe at 2.02, Ti at 2.04 Å"}], "unpaired_electrons_tried_in_either_method": [0, 2, 4], "starts": {"HSE06": 1, "r²SCAN": 16}, "largest_force_ev_per_angstrom": 0.021, "relaxed_positions_of_atoms_that_moved_over_0.15_angstrom": {"O9": [0.71, 9.79, 0.23], "O36": [9.47, 0.95, 10.13], "O40": [3.5, 10.13, 10.11], "O49": [8.63, 8.98, 10.4], "O70": [10.37, 8.95, 2.67], "Fe108": [9.94, 0.14, 1.12]}}, {"charge": "−1", "unpaired_electrons": 5, "carriers": "on or beside the defect", "lowest_of_the_charges_tried_at_fermi_levels": "above 1.71 eV and below 3.02 eV", "formation_energy_in_r2scan_ev": 7.36, "correction_included_in_hse06_ev": 0.03, "bonds_of_the_added_Fe": "O at 1.88, O at 1.92, O at 2.10, O at 2.12, O at 2.15, O at 2.25 Å", "atoms_with_most_spin": [{"atom": "Fe108", "spin": 4.24}, {"atom": "O34", "spin": 0.18, "from_the_added_atom_angstrom": 1.9, "bonds": "Ti at 1.87, Fe at 1.88, Ti at 2.10 Å"}, {"atom": "O31", "spin": 0.14, "from_the_added_atom_angstrom": 1.9, "bonds": "Ti at 1.86, Fe at 1.92, Ti at 2.02 Å"}, {"atom": "O36", "spin": 0.12, "from_the_added_atom_angstrom": 2.1, "bonds": "Ti at 1.73, Fe at 2.10, Ti at 2.58 Å"}], "unpaired_electrons_tried_in_either_method": [1, 3, 5], "starts": {"HSE06": 2, "r²SCAN": 18}, "largest_force_ev_per_angstrom": 0.018, "relaxed_positions_of_atoms_that_moved_over_0.15_angstrom": {"O17": [10.4, 3.96, 10.78], "O27": [0.68, 2.58, 3.03], "O34": [9.63, 1.71, 1.05], "O36": [9.47, 0.6, 9.76], "O41": [3.12, 4.91, 3.5], "O43": [1.34, 1.44, 5.4], "Ti88": [0.45, 3.36, 6.34], "Ti101": [9.93, 3.34, 1.93], "Ti107": [10.16, 2.18, 9.74]}}, {"charge": "−2", "unpaired_electrons": 4, "carriers": "on or beside the defect", "lowest_of_the_charges_tried_at_fermi_levels": "above 3.02 eV and below 3.69 eV", "formation_energy_in_r2scan_ev": 9.85, "correction_included_in_hse06_ev": 0.11, "bonds_of_the_added_Fe": "O at 1.95, O at 1.95, O at 2.07, O at 2.08 Å", "atoms_with_most_spin": [{"atom": "Fe108", "spin": 3.68}], "other_minima": [{"uncorrected_energy_over_this_in_hse06_ev": 0.29, "unpaired_electrons": 4}], "unpaired_electrons_tried_in_either_method": [0, 2, 4], "starts": {"HSE06": 3, "r²SCAN": 17}, "largest_force_ev_per_angstrom": 0.019, "relaxed_positions_of_atoms_that_moved_over_0.15_angstrom": {"O17": [10.41, 3.95, 10.73], "O27": [0.64, 2.51, 2.96], "O32": [8.21, 3.55, 2.44], "O34": [9.57, 1.65, 0.88], "O36": [9.43, 0.52, 9.33], "O41": [3.12, 4.9, 3.56], "O43": [1.34, 1.45, 5.41], "O48": [7.04, 8.44, 8.61], "O65": [7.62, 0.94, 7.82], "Ti87": [8.13, 10.22, 8.84], "Ti88": [0.43, 3.35, 6.33], "Ti96": [5.97, 7.24, 9.16], "Ti98": [4.01, 4.98, 0.98], "Ti101": [9.89, 3.26, 1.83], "Ti104": [2.11, 5.8, 4.67], "Ti107": [10.11, 2.06, 9.7], "Fe108": [9.84, -0.18, 1.49]}}, {"charge": "−3", "unpaired_electrons": 5, "carriers": "some trapped elsewhere in the film", "lowest_of_the_charges_tried_at_fermi_levels": "above 3.69 eV", "formation_energy_in_r2scan_ev": 13.0, "correction_included_in_hse06_ev": 0.29, "bonds_of_the_added_Fe": "O at 1.94, O at 1.96, O at 2.05, O at 2.05 Å", "atoms_with_most_spin": [{"atom": "Fe108", "spin": 3.67}, {"atom": "Ti90", "spin": 0.88, "from_the_added_atom_angstrom": 3.1, "bonds": "O at 1.91, O at 2.00, O at 2.07, O at 2.12, O at 2.13, O at 2.21 Å"}], "other_minima": [{"uncorrected_energy_over_this_in_hse06_ev": 0.08, "unpaired_electrons": 3}, {"uncorrected_energy_over_this_in_hse06_ev": 0.22, "unpaired_electrons": 5}, {"uncorrected_energy_over_this_in_hse06_ev": 0.23, "unpaired_electrons": 3}, {"uncorrected_energy_over_this_in_hse06_ev": 0.42, "unpaired_electrons": 3}], "unpaired_electrons_tried_in_either_method": [1, 3, 5], "starts": {"HSE06": 7, "r²SCAN": 21}, "largest_force_ev_per_angstrom": 0.033, "relaxed_positions_of_atoms_that_moved_over_0.15_angstrom": {"O9": [1.12, 9.69, -0.03], "O13": [1.44, 11.03, 2.43], "O17": [10.43, 3.89, 10.74], "O27": [0.62, 2.51, 3.0], "O32": [8.21, 3.53, 2.44], "O34": [9.6, 1.61, 0.91], "O36": [9.44, 0.51, 9.33], "O37": [1.27, 7.02, 3.6], "O40": [3.9, 10.38, 10.14], "O41": [3.13, 4.9, 3.54], "O43": [1.32, 1.48, 5.44], "O44": [0.63, 9.08, 5.36], "O48": [7.08, 8.42, 8.61], "O65": [7.64, 0.95, 7.8], "O70": [10.45, 8.92, 2.58], "Ti87": [8.18, 10.25, 8.84], "Ti88": [0.43, 3.31, 6.31], "Ti90": [1.59, 9.11, 3.52], "Ti96": [5.98, 7.24, 9.16], "Ti98": [4.02, 4.98, 1.0], "Ti101": [9.9, 3.26, 1.85], "Ti104": [2.09, 5.77, 4.67], "Ti107": [10.13, 2.04, 9.75], "Fe108": [9.87, -0.19, 1.64]}}]}